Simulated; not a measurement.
{"formula": "EuRuGe", "space_group": "P4/nmm", "property": "plasma frequency and Fermi velocity", "method": {"name": "r²SCAN", "program": "The DFT code and BoltzTraP2 26.3.1", "known_error": "In our tests on 28 metals, its plasma frequencies missed the measured ones by 13% in the median and were mostly too high, most of all in the magnets Fe and FeSn, at 1.7 and 2.6 times the measured."}, "notes": ["BoltzTraP2 interpolated the bands from 390 irreducible k-points. The sums over the Fermi surface are at 300 K, without spin–orbit coupling. The plasma frequency is Drude's, unscreened. All electrons are taken to have one mean free path λ, which isn't calculated. Correlations that make electrons heavier are left out.", "These are the figures of the magnetic order that is given, and can change much with that order.", "The remaining notes are on the crystal's structure and ground state.", "r²SCAN puts Eu's filled 4f levels too high, which narrows the gap of a compound of divalent Eu or closes it, and its volume can be 5% too small.", "r²SCAN can choose the wrong magnetic order in a metal."], "values": {"plasma_frequency_eV": 1.94, "rms_fermi_velocity_1e5_m_per_s": 2.3, "resistivity_times_mean_free_path_1e-16_ohm_m2": 32.7, "lowest_plasma_frequency_eV": 1.7, "highest_plasma_frequency_eV": 2.04, "resistivity_times_mean_free_path_along_best_axis_1e-16_ohm_m2": 29.5, "resistivity_times_mean_free_path_along_worst_axis_1e-16_ohm_m2": 41.7, "spin_polarisation_of_current_percent": 76}, "structure": {"origin_choice": 2, "cell": {"a": 4.34, "c": 6.837}, "sites": [["Eu", "2c", 0.25, 0.25, 0.3183], ["Ru", "2a", 0.75, 0.25, 0], ["Ge", "2c", 0.25, 0.25, 0.8213]], "relaxed_in": "r²SCAN", "starting_structure": "a calculated one from the Open Quantum Materials Database"}, "ground_state": {"method": "r²SCAN", "program": "dft", "energy_above_hull_meV_per_atom": 0, "magnetic_order": "ferromagnetic"}, "notes_on_the_results": {"notes": ["The plasma frequency is 2.04 eV in the ab plane and 1.70 along c, with a root mean square of 1.94.", "The resistivity times λ is 29.5 × 10⁻¹⁶ Ω m² in the ab plane and 41.7 along c, with a harmonic mean of 32.7.", "The mean plasma frequency is 1.81 eV for the majority spin and 0.67 eV for the minority spin, which add in squares. In these sums the two spins have 0.48 and 0.10 states per eV and atom, with root-mean-square velocities of 2.37 and 1.95 × 10⁵ m/s. With one relaxation time, the current's spin polarisation is 76%, in favour of the majority spin."]}, "run_times": {"this_property": ["r²SCAN single point with band energies (6 atoms, 640 k-points, bands at 72 k-points, spin-polarised): 40 s on 4 vCPUs (Intel Xeon).", "r²SCAN single point with band energies, 4 runs (6 atoms, 640 k-points, spin-polarised): from 13 s (bands at 165 k-points) to 22 s (bands at 320 k-points) on 16 vCPUs, summing to 72 s.", "BoltzTraP2, band interpolation and Boltzmann transport, 3 runs (6 atoms): from 7 s (23 bands, 72 irreducible k-points) to 13 s (24 bands, 390 irreducible k-points) on 4 vCPUs (AMD EPYC), summing to 31 s.", "Together these used 24 vCPU-minutes."]}}